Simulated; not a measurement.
{"fragment": "SiBr2I2", "formula": "SiBr2I2", "face": "TaSi₂(10-12)", "about": "Part of a network of reactions for the thermal atomic layer deposition of TaSi2 on itself. The slab was cut from the crystal at rev-vdW-DF2's lattice (a = 4.800, c = 6.586 Å), and is 7.6 Å thick, with its lowest 52% of atoms held and Si outermost. In rev-vdW-DF2 it had the lowest surface energy of 24 endings of 6 low-index faces that aren't polar, each in its smallest cell, at chemical potentials midway between those of the film's equilibria with its two neighbouring solids. In rev-vdW-DF2's tests of this slab with Cl, CO and an adatom, a finer k-mesh than the energies' moved an energy of adsorption by up to 0.009 eV (0.6%), a wider cell (where the site was the same) by 0.01 eV (0.7%), and more held layers by 0.06 eV (3.8%), where the percentages are of those energies' mean size.", "method": "Plane-wave PAW DFT. rev-vdW-DF2 made the structures and vibrations, from starts that learned potentials proposed, and r²SCAN+rVV10, optB88-vdW and RPBE are single points on those structures. optB88-vdW is close kin to rev-vdW-DF2, so their agreement shows little, and RPBE has no dispersion, so it binds large fragments too weakly. A star marks what is adsorbed. Each fragment is alone in its cell on a clean face, where a film that grows is crowded and rough. Energies are electronic, with no zero-point energy unless they say so. The slab is Ta27Si60, with its lowest 45 atoms held, in a cell of 1.53 nm² by 27.5 Å, with a dipole correction. Its k-mesh is 2×2 shifted for structures and 3×3 shifted for energies, which are extrapolated from a Gaussian smearing of 0.2 eV. Each energy had a search for lower electronic states. rev-vdW-DF2's also tested for a magnet, and the other methods have spin only where it found one. Free molecules and solids were relaxed in rev-vdW-DF2 too, in cells and meshes of their own, and each method has one cutoff for them and the slab. Atoms count as bonded within 1.22 times the sum of their covalent radii plus 0.1 Å, and hollows of different stacking aren't told apart. Wavenumbers are with the slab held still, so by the reduced mass the stretch of a bond to one of its atoms is too low, by up to about half where that atom is much the lighter.", "search": "The learned potential PET-MAD relaxed 112 starts, which were made by bringing the free molecule down onto the face, so a form that lies behind a barrier isn't among them. It then tried 96 changes to the lowest. Another learned potential relaxed 144 more starts. DFT relaxed 5 of the proposed structures.", "known_errors": ["Against 9 binding energies of H, O and small molecules on Ru, Rh and Ir, derived from measurements, the mean absolute error was 0.33 eV (29% of the mean size) in rev-vdW-DF2, 0.49 (43%) in r²SCAN+rVV10, 0.33 (29%) in optB88-vdW and 0.29 (25%) in RPBE. In rev-vdW-DF2, all of them were too strong. RPBE's error is mostly that of NH₃ and two alkanes, which it binds too weakly or not at all. In rev-vdW-DF2, 7 differences between them of over 0.2 eV (0.61 on average) were 25% off, and 100% had the right sign. So rev-vdW-DF2 missed our pass mark (0.2 eV and 25%, with differences under 50% off and 85% right in sign). Trends between faces are barely tested. No measured case had a halogen, a precursor or a large ligand, or was on Mo or a compound.", "A random 75 early fragments were searched again, about three times as hard and from another seed. In rev-vdW-DF2 that found a state over 0.1 eV lower (3% of a mean formation energy) in 6 of them, by at most 0.8 eV. The larger ones among them had had about 50 to 65 starts on PET-MAD, where later ones have 112."], "adsorption_energy_eV": {"reaction": "SiBr2I2(g) → SiBr2I2*", "rev-vdW-DF2": -0.67, "r²SCAN+rVV10": -0.65, "optB88-vdW": -0.73, "RPBE": 0.41, "range": "1.14 eV, 185% of their mean size (0.08 eV without RPBE)", "signs": "differ, but only by RPBE's"}, "formation_energy_eV": {"reaction": "2 HBr(g) + SiH4(g) + 2 HI(g) → SiBr2I2* + 4 H2(g)", "rev-vdW-DF2": -3.49, "r²SCAN+rVV10": -3.58, "optB88-vdW": -3.63, "RPBE": -2.05, "range": "1.58 eV, 50% of their mean size (0.14 eV without RPBE)", "signs": "agree"}, "desorption": {"about": "Whole, by detailed balance with an ideal gas, assuming that every collision sticks with no barrier, on 15 sites a nm². It may react sooner. The adsorbate's atoms vibrate harmonically on a rigid slab, with imaginary modes and those under 50 cm⁻¹ raised to that, which understates the entropy of what is loosely bound.", "°C": [200, 300, 400], "rev-vdW-DF2_zero_point_change_on_adsorbing_eV": 0.01, "free_energy_of_adsorption_at_10_Pa_eV": {"rev-vdW-DF2": [0.7, 0.97, 1.23], "r²SCAN+rVV10": [0.72, 0.99, 1.25], "optB88-vdW": [0.64, 0.91, 1.17]}, "log10_rate_constant_per_s": {"rev-vdW-DF2": [11.0, 12.0, 12.8], "r²SCAN+rVV10": [11.2, 12.2, 12.9], "optB88-vdW": [10.3, 11.5, 12.3], "range": [0.9, 0.7, 0.6]}, "unbound_at_this_structure_or_too_weakly_bound_for_a_rate_in": ["RPBE"]}, "in_rev-vdW-DF2": {"bonded": "I to 1 Si and 1 Ta", "bonds_to_the_slab_Å": {"I5–Ta(s)": [3.04], "I5–Si(s)": [3.13]}, "own_bonds_Å": {"Br1–Si2": 2.23, "Si2–Br3": 2.22, "Si2–I4": 2.47, "Si2–I5": 2.55}, "bader_charge_e": -0.04, "bader_charges_e": {"Br1": -0.62, "Si2": 1.85, "Br3": -0.61, "I4": -0.37, "I5": -0.29}, "work_function_eV": {"clean": 4.94, "with_it": 4.51}, "d_band_centre_of_the_bonded_atoms_when_clean_eV": 0.62, "largest_move_of_a_slab_atom_Å": 0.13, "wavenumbers_cm-1": "13 16 21 29 37 46 63 80 90 95 107 161 348 407 451", "poses_and_their_eV_above_it_on_the_structures_mesh": [["I to 1 Si and 1 Ta", 0.0], ["I to 1 Ta", 0.03], ["I to 1 Ta", 0.07]], "structure_Å": "Br1 0.00 0.00 2.81; Si2 1.46 1.50 3.57; Br3 1.18 1.91 5.74; I4 3.75 0.68 3.13; I5 1.12 3.68 2.29; Ta(s) 0.99 3.07 -0.68; Si(s) 1.92 5.60 -0.04"}, "run_times": ["a search for a fragment's poses with the learned potential PET-MAD (92 atoms): 565 s on 16 vCPUs (AMD EPYC).", "relaxations with a learned potential, and not DFT (92 atoms): 24 s on one shared H100.", "rev-vdW-DF2 relaxation of a slab, 6 runs (87 to 92 atoms): 36 to 242 s each on 16 vCPUs (AMD EPYC, Intel Xeon).", "rev-vdW-DF2 single point on a slab, with a search for lower electronic states, 3 runs (87 to 92 atoms): 43 to 578 s each on 16 vCPUs (AMD EPYC).", "r²SCAN+rVV10 single point on a slab, with a search for lower electronic states, 2 runs (87 to 92 atoms): 189 to 309 s each on 16 vCPUs (AMD EPYC).", "optB88-vdW single point on a slab, with a search for lower electronic states, 2 runs (87 to 92 atoms): 106 to 301 s each on 16 vCPUs (AMD EPYC, Intel Xeon).", "RPBE single point on a slab, with a search for lower electronic states, 2 runs (87 to 92 atoms): 67 to 107 s each on 16 vCPUs (AMD EPYC, Intel Xeon).", "rev-vdW-DF2 force constants of an adsorbate by finite differences in the DFT code (92 atoms): 1,704 s on 16 vCPUs (AMD EPYC)."]}